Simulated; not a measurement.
{"formula": "Cr2FeIr3", "space_group": "Cmmm", "property": "magnetocrystalline anisotropy and orbital moments", "method": {"name": "r²SCAN with spin–orbit coupling, in the projected form, by second variation, summed by tetrahedra", "program": "dft", "known_error": "On 20 ferromagnetic metals in our tests, given their measured structures and orders, it had the measured easy direction for 16 and the anisotropy constant within a factor of two for 10, but another order can reverse its sign. r²SCAN has no unique form for spins that can tilt. On 60 random magnets with small cells, in the DFT code but with smearing, older PAW data and coarser k-meshes, the spin–orbit part in its multicollinear form, which we trust less, differed from the projected form's by a median of 21%, and had the other sign for 6. In the projected form, second variation came within 10% of self-consistent runs for 56 of the 58 of those that had both."}, "notes": ["In the calculated order, spins are opposed in all of the Cr–Cr pairs at 2.70 Å and in all of the Cr–Fe pairs at 2.71 Å. The real crystal's pattern can be another.", "With so heavy an element, second variation can be a third off a self-consistent result.", "The anisotropy is for 0 K, and includes the dipolar energy. We haven't tested the orbital moments against measurements.", "An element's sites are numbered as they come in the structure.", "The remaining notes are on the crystal's structure and ground state.", "r²SCAN can give a metal moments that are too large, or that the real one lacks, and can choose the wrong order.", "r²SCAN's large moments on Cr made several metals' volumes over 5% too large in our tests."], "values": {"anisotropy_constant_MJ_per_m3": 4.27, "anisotropy_energy_meV_per_magnetic_atom": 0.71, "easy_axis": "a", "hard_axis": "c", "direction_is_clear_of_the_k_point_error": true, "orbital_moments_μB": {"spins along a": {"Cr": 0.062, "Fe": 0.083, "Ir1": 0.03, "Ir2": 0.0}, "spins along b": {"Cr": 0.058, "Fe": 0.084, "Ir1": 0.019, "Ir2": 0.039}}}, "structure": {"cell": {"a": 3.833, "b": 11.495, "c": 3.653}, "sites": [["Cr", "4i", 0, 0.3329, 0], ["Fe", "2a", 0, 0, 0], ["Ir", "2c", 0.5, 0, 0.5], ["Ir", "4j", 0, 0.1645, 0.5]], "relaxed_in": "r²SCAN", "starting_structure": "a calculated one from the Alexandria database"}, "ground_state": {"method": "r²SCAN", "program": "dft", "energy_above_hull_meV_per_atom": 0, "magnetic_order": "antiferromagnetic"}, "notes_on_the_results": {"notes": ["Spin–orbit coupling is added to the collinear state by second variation. In r²SCAN the spin moments within atomic spheres are Cr ±2.61, Fe ±3.00, Ir1 ±0.17, Ir2 ±0.11 μB. The magnetic atoms are taken to be those of Cr and Fe.", "The easiest direction is a. Spins along b cost 0.71 meV per magnetic atom more, and along c, the hardest, 3.14. The barrier between the first two is K = 4.27 MJ/m³, to within about 0.19 from the k-points and how they are summed.", "In meV per magnetic atom, the energy along b less that along a is made of +0.73 from spin–orbit coupling in second variation with smearing, −0.01 from removing the smearing and +0.00 from the dipolar fields between the atoms (without a sample's shape). Half the change in each element's spin–orbit energy is Cr +0.03, Fe −0.12, Ir +0.67. That splits what two elements cause together equally between them, and would add up to the first part if second order were exact.", "Orbital moments are means over a site's atoms, projected on orthogonalised (Löwdin) atomic orbitals, in second variation, and positive where parallel to the atom's spin.", "The dipolar part is summed over the spin density of the run without spin–orbit coupling. It leaves out each atom's field on itself, taking an atom to be all the points that lie nearest to it.", "In its projected form, r²SCAN sees the spin density only along the direction that is being tested, so a tilt of the spins away from that direction has no exchange field.", "The finest k-mesh has 8,748 points. The directions' energies are summed on it by tetrahedra, which have no smearing but converge more slowly with the k-mesh. The density, the spin and orbital moments and the elements' shares have a Gaussian smearing of 0.1 eV. The PAW data and the cutoff, of 627 eV, are the defaults of the DFT code."]}, "run_times": {"this_property": ["r²SCAN single point (12 atoms, 324 k-points, spin-polarised): 33 s on 8 vCPUs (Intel Xeon).", "NumPy and SciPy, dipolar sum over the spin density: 5 s on 8 vCPUs (Intel Xeon).", "r²SCAN single point with force-theorem magnetic anisotropy, continued from the converged state, 2 runs (12 atoms, 324 k-points, spin-polarised): 5.9 min (2,592-point k-mesh for the non-self-consistent bands) and 13 min (8,748-point k-mesh for the non-self-consistent bands) on 8 vCPUs (Intel Xeon).", "Together these used 2.6 vCPU-hours."]}}